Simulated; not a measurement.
{"formula": "CuHg2BS4", "space_group": "I-4", "property": "point defect", "of": {"defect": "interstitial H"}, "method": {"name": "r²SCAN supercell at one k-point, searched from several starting structures in PBEsol, corrected for its size, and set against HSE06's band edges", "program": "VASP 6.6.1, with our DFT code for the band edges and the permittivity, and pydefect 0.10.1 for the correction", "known_error": "Hydrogen's levels were 0.07 eV from measured ones on average in eight semiconductors; formation energies were 0.5 eV off for Schottky and Frenkel pairs, nearly all in halides, and a like calculation of neutral oxygen vacancies was 0.8 eV off."}, "notes": ["H₂ is taken as no richer than at 1000 K and 1 bar, and all else is at 0 K. Steam and hydrogen's other gaseous compounds are counted only as solids at 0 K, so in a crystal that hydrogen reduces easily the true formation energy is higher.", "Only its likeliest places were calculated, so a lower one may have been missed. Only the nearest neighbours are listed, so longer bonds may be left out.", "The remaining notes are on the crystal's structure and ground state.", "r²SCAN puts Cu's and Ag's filled d levels too high, so such a compound's gap is typically 0.6 to 1.1 eV too narrow, and can close."], "caution": "Some of these results are doubtful; see the notes after them.", "values": {"host_band_gap_eV": 1.25, "stable_charges": [1, 0], "transition_levels": [{"charges": "+1/0", "above_valence_band_eV": 1.25, "below_conduction_band_eV": 0.01, "kind": "shallow donor"}], "formation_energy_with_fermi_level_at_valence_band_top_eV": {"+1": 0.48, "0": 1.73, "-1": 3.04}, "formation_energy_with_fermi_level_in_mid_gap_eV": 1.11, "growth_for_these_energies": {"favours_the_defect": "most", "chemical_potentials_from_elements_at_0_K_eV": {"H": -0.71}, "in_equilibrium_with": ["H₂ gas at 1000 K and 1 bar"]}}, "structure": {"cell": {"a": 5.493, "c": 10.195}, "sites": [["Cu", "2a", 0, 0, 0], ["Hg", "2b", 0, 0, 0.5], ["Hg", "2c", 0, 0.5, 0.25], ["B", "2d", 0, 0.5, 0.75], ["S", "8g", 0.1786, 0.2794, 0.8638]], "relaxed_in": "r²SCAN", "starting_structure": "a calculated one from the Alexandria database"}, "ground_state": {"method": "r²SCAN", "program": "our DFT code", "energy_above_hull_meV_per_atom": 34, "magnetic_order": "none"}, "notes_on_the_results": {"notes": ["Charges from +1 to −1 were calculated, in a supercell of 48 atoms whose images lie 10.1 Å apart. There, at one mean-value k-point, away from Γ, VASP relaxed eleven defect structures with PBEsol, and then, with r²SCAN, the best at each charge that the defect held. A relaxation stops, often at its first step in the second functional, once it is predicted to gain under 4 meV more in the first or 8 meV in the second, and that gain is counted. One that runs out of steps may have up to 50 meV left. The size correction (after Kumagai and Oba) uses a static permittivity of 17.2 to 19.8 by axis, from our DFT code's perturbation theory with r²SCAN. That functional gives this crystal a direct gap of only 0.44 eV, so the permittivity is a rough one, from a coarse k-mesh that avoids the points of high symmetry.", "Aligned by the mean electrostatic potential, HSE06's valence-band top lies 0.59 eV below r²SCAN's, and its conduction-band bottom 0.21 eV above r²SCAN's, whose gap is 0.45 eV with the supercell's settings. These values leave out spin–orbit coupling, which hardly changes the ground state's gap. Unless it is said below, a deep level stays put while those edges move, so its depth changes by that edge's shift.", "The level (+1/0) is shallow: no deeper state of its electron was found by a search that began in PBEsol, and a hydrogen-like model with a calculated band mass of 0.14 free-electron masses binds it by under 0.01 eV. No negative state was found to be stable in the gap (though the crossing (+1/−1) lies only 0.02 eV inside the conduction band).", "At a charge of +1, it has 1 S at 1.36 Å, and one Cu atom has moved 0.7 Å away from it.", "At a charge of −1 it or the atoms near it can rearrange, but the best such structure that was found misses being stable by 0.06 eV where it comes nearest: it has 1 Hg at 1.64 Å."]}, "run_times": {"this_property": ["Our DFT code, HSE06 single point with band energies (8 atoms, 5×5×5 k-mesh, bands at 2 k-points): 1.9 min on 16 vCPUs (Intel Xeon).", "Our DFT code, r²SCAN single point with band energies (8 atoms, 128 k-points, bands at 4 k-points): 4 s on 4 vCPUs (AMD EPYC 9R45).", "Our DFT code, r²SCAN DFPT permittivity and Born charges with their ground state (8 atoms, 4×4×4 k-mesh): 3.5 min on 4 vCPUs (AMD EPYC 9R14).", "Our DFT code, r²SCAN DFPT Γ-point phonons with their ground state (8 atoms, 4×4×4 k-mesh): 15 min on 4 vCPUs (AMD EPYC 9R45).", "pydefect, finite-size charge corrections, 11 runs: 2 s each on 4 vCPUs (Intel Xeon), summing to 22 s.", "Its runs, timed or not, include those on the perfect crystal, and any on an element, but not those behind its hull of competing phases."]}}